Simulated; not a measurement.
{"formula": "In0.938Mn0.062N", "space_group": "P6_3mc", "property": "random alloy", "of": {"alloy": "In1-xMnxN", "x": 0.062}, "method": {"name": "r²SCAN on a special quasirandom cell of 64 atoms, at 0 K and without the entropy of mixing", "program": "The DFT code, and icet 4.0 for the arrangement", "known_error": "We have no test on such alloys, and in our tests on eight alloys of two metals, the mixing energy missed the measured or fitted one by 17 meV per atom on average, and by 48 in Cu–Au."}, "notes": ["Among measured and predicted phases the hull is of InN (P6_3mc) and MnN (Fm-3m), and lies 11 meV per atom below the end members in this structure, from which the mixing energy is taken.", "In our tests two codes' mixing energies differed by up to 1.3 meV per atom, which here would be 0.04 eV in the interaction parameter.", "The cell's spins were started in the antiferromagnetic order that was found for MnN. No other start was tried, so a lower state may exist, and a real alloy's spins may be disordered. The mixing energy is taken from each end member's own lowest state, which for InN has no moments.", "In our tests on metals, r²SCAN made strong magnets' moments 14% too large on average, and gave moments to many that have no magnetic order, which can also shift a mixing energy.", "Without a U, r²SCAN's gap in a compound with moments on an open d shell can be several times too narrow, or missing.", "The cell holds only 2 Mn atoms, so it is a rough stand-in for a random alloy.", "The distances are means over each shared site's 4 nearest atoms."], "caution": "Some of these results are doubtful; see the notes after them.", "values": {"mixing_energy_meV_per_atom": 27.2, "interaction_parameter_eV_per_shared_site": 0.927, "formation_energy_eV_per_atom": -0.092, "net_spin_moment_μB_per_atom": 0.0, "mean_sizes_of_spin_moments_in_atomic_spheres_μB": {"Mn": 3.17}, "density_g_per_cm3": 6.77, "volume_Å3_per_atom": 15.33, "volume_above_vegards_law_percent": 0.4, "mean_nearest_neighbour_distances_Å": {"In–N": 2.16, "Mn–N": 1.99}}, "structure": {"cell": {"a": 3.529, "c": 5.689}, "sites": [[{"In": 0.938, "Mn": 0.062}, "2b", "1/3", "2/3", 0], ["N", "2b", "1/3", "2/3", 0.3792]], "relaxed_in": "r²SCAN", "starting_structure": "one between the relaxed InN and MnN, both begun in the structure of InN, which is a measured one from the Crystallography Open Database"}, "ground_state": {"method": "r²SCAN", "program": "dft", "energy_above_hull_meV_per_atom": 38}, "notes_on_the_results": {"notes": ["The cell has no gap in r²SCAN, so HSE06 wasn't run.", "By a learned potential, MnN would distort in this structure and gain 27 meV per atom. Its energy and volume leave that out, while the alloy's cell was free to distort, so the mixing energy may be too low, and the departure from Vegard's law may be the distortion's.", "The mixing energy takes the end members on the cell's own k-points, and would be 27.2 meV per atom with them on their usual meshes. In our tests on small cells of metals, the k-points left errors of up to 4 meV per atom in the mixing energy.", "The structure is the supercell's average, in InN's symmetry, and the atoms lie up to 0.27 Å from its sites. A learned potential took the relaxation's first steps, and DFT finished it.", "The formation energy is relative to tetragonal In, antiferromagnetic δ-Mn (lower in r²SCAN than its usual form) and N₂ molecules."]}, "run_times": {"this_property": ["r²SCAN single point, 3 runs (4 atoms): from 3 s (600 k-points, light settings) to 5 s (196 k-points, spin-polarised) on 4 vCPUs (AMD EPYC), summing to 12 s.", "r²SCAN relaxation (4 atoms, 847 k-points, 5 steps): 7 s on 4 vCPUs (AMD EPYC).", "r²SCAN relaxation (4 atoms, 4,332 k-points, 3 steps): 8 s on 16 vCPUs (AMD EPYC).", "r²SCAN single point with band energies, 2 runs (4 atoms, 847 k-points): 3 s (bands at 3 k-points) and 6 s (bands at 300 k-points) on 4 vCPUs (AMD EPYC).", "The learned potential PET-OMat, first guess at the structure, which DFT may not use (4 atoms): 11 s on 4 vCPUs (AMD EPYC).", "r²SCAN single point, 25 runs (spin-polarised): from 6 s (4 atoms, 847 k-points, light settings) to 12 s (8 atoms, 504 k-points, light settings) on 4 vCPUs (AMD EPYC), summing to 3.6 min.", "r²SCAN single point, 14 runs: from 7 s (8 atoms, 1,215 k-points, spin-polarised) to 5.9 min (64 atoms, 100 k-points, spin-polarised) on 16 vCPUs (AMD EPYC), summing to 11 min.", "r²SCAN relaxation, 4 runs (4 atoms, spin-polarised): from 8 s (384 k-points, 4 steps) to 29 s (1,176 k-points, 11 steps) on 4 vCPUs (AMD EPYC), summing to 64 s.", "r²SCAN relaxation, 9 runs (spin-polarised): from 9 s (8 atoms, 432 k-points, 2 steps) to 7.1 min (64 atoms, 48 k-points, 7 steps) on 16 vCPUs (AMD EPYC), summing to 13 min.", "r²SCAN single point with band energies (8 atoms, 4,000 k-points, bands at 686 k-points, spin-polarised): 60 s on 16 vCPUs (AMD EPYC).", "The learned potential PET-OMat, relaxations of the shaken end members, with the choice of their supercell (64 atoms): 86 s on 4 vCPUs (AMD EPYC).", "icet and the learned potential PET-OMat, search for a special quasirandom structure, and its relaxation to start DFT from (64 atoms): 41 s on 4 vCPUs (AMD EPYC).", "Together these used 7.0 vCPU-hours.", "Its runs, timed or not, include those on its pure end members."]}}